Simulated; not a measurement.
{"formula": "SiAs2", "space_group": "Pa-3", "property": "relaxed structure and ground state", "method": {"name": "r²SCAN", "program": "ABINIT 10.8.3", "in_general": "The crystal is relaxed with density functional theory in ABINIT, a plane-wave PAW code, using r²SCAN, a meta-GGA functional, with spin. DFT starts from a learned potential's guess (PET-MAD or PET-OMat) where that lies near the starting structure, and from the starting structure too where the guess goes far. A few collinear magnetic orders are tried wherever a moment survives, and the relaxation keeps the starting symmetry unless such an order lowers it. All this is at 0 K, for perfectly ordered crystals, without zero-point energy, spin–orbit coupling, a Hubbard U or long-range dispersion forces. ABINIT's PAW files are the JTH set, which was made with PBE."}, "structure": {"cell": {"a": 6.056}, "sites": [["Si", "4a", 0, 0, 0], ["As", "8c", 0.3856, 0.3856, 0.3856]], "relaxed_in": "r²SCAN", "starting_structure": "a calculated one from the Materials Project", "before_relaxation": {"space_group": "Pa-3", "cell": {"a": 6.104}, "sites": [["Si", "4a", 0, 0, 0], ["As", "8c", 0.3843, 0.3843, 0.3843]]}}, "values": {"volume_Å3_per_atom": 18.51, "density_g_per_cm3": 5.32, "formation_energy_eV_per_atom": 0.034, "band_gap_eV": 0.0, "magnetic_order": "none"}, "notes_on_the_results": {"notes": ["Relaxed SiAs₂: space group Pa-3, 12 atoms in the primitive cell, 18.51 Å³ per atom, 5.32 g/cm³", "Neighbours: Si has 6 As at 2.53 Å [SiAs₆ octahedron, angles 86 to 94°]. As has 1 As at 2.40 Å and 3 Si at 2.53 Å.", "Formation energy: 0.034 eV per atom, from Si (space group Fd-3m) and black As (space group Cmce, not its usual form).", "Magnetism: no moments survive from a start with parallel spins.", "Band gap (r²SCAN): none, so it is a metal. Its electrons could fill whole bands, but these overlap the next by at least 0.74 eV. The density of states at the Fermi level, averaged over about 0.1 eV, is 0.15 per eV per atom."]}, "run_times": {"this_calculation": ["ABINIT, r²SCAN single point, 2 runs (12 atoms): 2.0 min (3×3×3 k-mesh, spin-polarised, light settings) and 2.8 min (250 k-points) on 16 vCPUs.", "The learned potential PET-OMat, finite-difference Hessian to precondition DFT's relaxation (12 atoms): 11 s on 4 vCPUs (Intel Xeon).", "ABINIT, r²SCAN relaxation (12 atoms, 5×5×5 k-mesh, 2 steps): 4.2 min on 16 vCPUs (AMD EPYC).", "ABINIT, r²SCAN single point with band energies (12 atoms, 250 k-points, bands at 35 k-points): 4.2 min on 16 vCPUs (Intel Xeon).", "Together these used 3.5 vCPU-hours."]}}